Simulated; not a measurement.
{"formula": "SrMg3Ag2", "space_group": "C2/m", "property": "plasma frequency and Fermi velocity", "method": {"name": "r²SCAN", "program": "The DFT code and BoltzTraP2 26.3.1", "known_error": "In our tests on 28 metals, its plasma frequencies missed the measured ones by 13% in the median and were mostly too high, most of all in the magnets Fe and FeSn, at 1.7 and 2.6 times the measured."}, "notes": ["BoltzTraP2 interpolated the bands from 4129 irreducible k-points. The sums over the Fermi surface are at 300 K, without spin–orbit coupling. The plasma frequency is Drude's, unscreened. All electrons are taken to have one mean free path λ, which isn't calculated. Correlations that make electrons heavier are left out."], "caution": "The crystal's structure or ground state is in some doubt; see the notes after the results.", "values": {"plasma_frequency_eV": 4.63, "rms_fermi_velocity_1e5_m_per_s": 6.86, "resistivity_times_mean_free_path_1e-16_ohm_m2": 17.0, "lowest_plasma_frequency_eV": 3.64, "highest_plasma_frequency_eV": 5.51, "resistivity_times_mean_free_path_along_best_axis_1e-16_ohm_m2": 12.5, "resistivity_times_mean_free_path_along_worst_axis_1e-16_ohm_m2": 24.7}, "structure": {"cell": {"a": 16.847, "b": 4.556, "c": 8.702, "beta": 116.44}, "sites": [["Sr", "4i", 0.1493, 0, 0.069], ["Mg", "4i", 0.0386, 0, 0.367], ["Mg", "4i", 0.3164, 0, 0.5501], ["Mg", "4i", 0.4042, 0, 0.3171], ["Ag", "4i", 0.1902, 0, 0.6776], ["Ag", "4i", 0.4813, 0, 0.832]], "relaxed_in": "r²SCAN", "starting_structure": "a calculated one from the Alexandria database"}, "ground_state": {"method": "r²SCAN", "program": "dft", "energy_above_hull_meV_per_atom": 41, "magnetic_order": "none"}, "notes_on_the_results": {"notes": ["The plasma frequency is 5.51 eV along b, 4.54 at 5° from a and 3.64 at 5° from the normal to the ab plane, with a root mean square of 4.63. On their own k-mesh, these sums have 0.43 states per eV and atom at the Fermi level.", "The resistivity times λ is 12.5 × 10⁻¹⁶ Ω m² along b, 17.9 at 10° from a and 24.7 at 10° from the normal to the ab plane, with a harmonic mean of 17.0.", "The remaining notes are on the crystal's structure and ground state.", "Another structure of this formula, one from Alexandria in space group P6/mmm, lies 41 meV per atom below the crystal."]}, "run_times": {"this_property": ["r²SCAN single point with band energies, 13 runs (12 atoms, 200 k-points): from 18 s (bands at 320 k-points) to 76 s (bands at 1,033 k-points) on 16 vCPUs (Intel Xeon), summing to 8.6 min.", "BoltzTraP2, band interpolation and Boltzmann transport, 4 runs (12 atoms, 7 bands): from 6 s (86 irreducible k-points) to 14 s (1,403 irreducible k-points) on 4 vCPUs (AMD EPYC), summing to 36 s.", "BoltzTraP2, band interpolation and Boltzmann transport (12 atoms, 7 bands, 4,129 irreducible k-points): 39 s on 32 vCPUs (AMD EPYC).", "Together these used 2.7 vCPU-hours."]}}